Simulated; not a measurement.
{"formula": "Zn3(BO3)(PO4)", "space_group": "Cm", "property": "barrier to an ion's migration", "of": {"ion": "Zn", "charge": 2, "mechanism": "vacancy", "path": "the easiest"}, "method": {"name": "r²SCAN in a supercell, on paths from nudged elastic bands in the learned potential PET-MAD", "program": "The DFT code, with UPET 0.3.1 and ASE 3.30 for the paths", "known_error": "For doubly charged ions in crystals without moments we have compared only four barriers with measurements, which plain r²SCAN missed by 0.1 to 0.3 eV, three of them too low."}, "notes": ["The barrier is the least energy, above the lowest form of one isolated vacancy, at which the hops that were found join into an endless path. The energy to make the vacancy, its binding to other defects, and zero-point motion are left out.", "The supercell has 48 atoms and repeats every 8.0 Å, with the crystal's lattice held. The vacancy is made by removing Zn²⁺, against a uniform background charge, so no polaron goes with it.", "The potential's own figures come from structures that the learned potential PET-MAD relaxed and DFT didn't. The potential was trained on r²SCAN, and has no notion of charge.", "The limiting hop is that of DFT's path, and needn't be the one that sets the potential's own barrier.", "An element's sites are numbered in the order in which the structure lists them.", "The search follows a limited number of forms and hops, and can miss a lower path.", "Fixed settings of the search for hops, unless a run says otherwise: BFGS relaxes the defect's forms to 0.015 eV/Å or for 150 steps, whichever comes first. Each hop is first relaxed halfway along, in up to 5 of the roomiest ways past the atoms in between. Only hops that may bear on a barrier, and a few more, get a band, by one of those ways. Another way gets one only if its middle lies below that band's top, so a lower way can be missed. A band starts with 5 to 9 images between its ends, and has springs of 1 eV/Å² and the improved tangent. FIRE moves it to 0.3 eV/Å or for 25 steps, and then, with its top image climbing and looser limits for the others, to 0.04 eV/Å or for 80 steps. A band that passes a resting place is split there. A top image that hasn't settled is then moved on its own, by BFGS. A hop is given up if its ends relax to other places, if over 0.12 eV/Å is left on its top image, or if an atom jumps over 2.2 Å between images. In a larger cell BFGS relaxes each form and saddle to 0.01 eV/Å or for 110 steps, with a saddle kept from moving along its unstable mode, or along its band if none is found. It counts as lost there if its fastest atom's distance to one of its 4 nearest neighbours changes by over 0.3 Å. Any band still running 120 minutes into the search is stopped, and so is any relaxation at 180 minutes.", "Fixed settings of the denser bands in PET-MAD: up to 12 hops that still have no saddle, and may decide the easiest path or the barrier that was asked for, get such bands from two starts, and keep the lower. Those have 7 to 35 images between their ends, whatever number the run has set, and springs of 5 eV/Å². FIRE moves them whole for up to 250 steps, and only then do their top images climb, by BFGS. They are given up 220 minutes into the search, and in this potential the search's other two limits on time are 180 minutes longer than usual.", "Fixed settings of DFT's correction of a hop: it takes up to 10 quasi-Newton steps, which start from the potential's force constants and move no atom over 0.2 Å. They end once the next is predicted to change the energy by under 0.02 eV, or 0.06 after the last that is allowed, and that change is added. A saddle whose first forces reach 0.15 eV/Å (rms) is also tested by a step off it, if any step is left.", "The remaining notes are on the crystal's structure and ground state.", "The gap in r²SCAN is typically 20 to 30% too narrow, by our tests."], "caution": "Some of these results are doubtful; see the notes after them.", "values": {"barrier_eV": 0.79, "path_crosses_the_crystal": "in the (2 0 −1) plane", "hops_calculated_in_DFT": [{"between": "Zn1 and Zn3", "length_Å": 3.44, "saddle_above_the_lowest_form_eV": 0.78}, {"between": "Zn1 and Zn3", "length_Å": 3.17, "direction": "along ⟨212⟩", "saddle_above_the_lowest_form_eV": 0.79}], "neighbours_of_the_moving_ion": {"at_the_limiting_saddle": "3 O at 1.88 to 1.99 Å, 2 more O at 2.44 to 2.49 Å and 2 B at 2.57 to 2.87 Å", "nearest_other_atom_there": "O at 2.68 Å", "nearest_O_there_had_they_not_moved": "1.69 to 1.92 Å", "nearest_O_when_it_is_on_its_lattice_site": "5 at 1.98 to 2.13 Å"}, "by_the_learned_potential_alone": {"barrier_without_size_correction_eV": 0.77, "energies_along_the_limiting_hop_without_size_correction_eV": [0.0, 0.07, 0.42, 0.67, 0.63, 0.68, 0.56, 0.4, 0.37], "limiting_hop_bows_by_Å": 0.3}}, "structure": {"cell": {"a": 9.727, "b": 12.738, "c": 4.891, "beta": 119.86}, "sites": [["Zn", "4b", 0, 0.1089, 0], ["Zn", "4b", 0.02, 0.363, 0.9976], ["Zn", "4b", 0.1911, 0.2493, 0.6926], ["B", "4b", 0.3603, 0.287, 0.3623], ["P", "2a", 0.1953, 0, 0.6937], ["P", "2a", 0.6498, 0, 0.6013], ["O", "2a", 0.0482, 0, 0.3604], ["O", "2a", 0.1471, 0, 0.95], ["O", "2a", 0.5678, 0, 0.2373], ["O", "2a", 0.8303, 0, 0.7387], ["O", "4b", 0.0996, 0.4003, 0.7034], ["O", "4b", 0.2087, 0.2825, 0.3156], ["O", "4b", 0.2918, 0.1005, 0.7286], ["O", "4b", 0.3864, 0.2798, 0.1091], ["O", "4b", 0.4886, 0.294, 0.6638]], "relaxed_in": "r²SCAN", "starting_structure": "a measured one from the Crystallography Open Database"}, "ground_state": {"method": "r²SCAN", "program": "dft", "energy_above_hull_meV_per_atom": 5, "magnetic_order": "none"}, "notes_on_the_results": {"notes": ["As the potential relaxes it in this supercell, without DFT, the vacancy is lowest at Zn1. It is 0.34 eV higher at Zn2 and 0.37 eV higher at Zn3.", "The path that was followed crosses the crystal along [102]. With other hops, which only the potential followed here and puts no higher than the limiting one, a path crosses the crystal in the (2 0 −1) plane.", "The barrier isn't corrected for the strain between the defect and its periodic copies, which is often worth 0.1 eV. The potential's correction, from a cell of 288 atoms (16.0 Å), wasn't applied, since not every form and saddle could be followed into that cell. By a sum over point charges, the charge's interaction with its copies makes the barrier too high by about 1.0 eV divided by the static permittivity, which wasn't calculated.", "In the potential, and before any correction for the cell's size, the limiting hop has a resting place on the way, 0.05 eV below the saddle.", "On the potential's vacancy and saddle, r²SCAN found forces of 0.21 eV/Å (rms). Relaxing them in r²SCAN moved atoms by up to 0.06 Å. That took 1 step for the vacancy and 1 step for the saddle.", "Of 10 candidate hops, the potential has a finished band for 8. With no correction for the cell's size, it has the limiting hop's top at 0.68 eV. The lowest hops that this calculation left to the potential are one from Zn1 to Zn1, of 2.78 Å along b, with its top at 0.29 eV; one from Zn2 to Zn2, of 3.49 Å along b, at 0.67 eV; one from Zn2 to Zn3, of 3.09 Å, at 0.80 eV. Those with no finished band include one from Zn2 to Zn3, of 3.12 Å, whose roughly relaxed middle lies at 1.51 eV.", "Joining hops into one network in all three directions takes 1.15 eV, by a calculation that rests partly on structures which only the potential relaxed.", "In the supercell the potential has 0.68 eV for the saddle that limits its own easiest path, and on the same structures, with no atom moved, a second potential, PET-OMat, has 0.67 eV."]}, "run_times": {"this_property": ["The learned potential PET-MAD, relaxations and nudged elastic bands for a vacancy's hops, then single points of the smaller cell in PET-OMat (47 atoms, at least 8 paths, minima and saddles relaxed again with 287 atoms): 6.8 min on 16 vCPUs (AMD EPYC).", "The learned potential PET-MAD, finite-difference Hessian to precondition DFT's steps, 3 runs (47 atoms): 30 to 31 s each on 4 vCPUs (Intel Xeon), summing to 91 s.", "r²SCAN single point, 11 runs (47 atoms, 1 k-point, charged cell): 7 to 12 s each on 4 vCPUs (AMD EPYC), summing to 93 s.", "Together these used 2.0 vCPU-hours."]}}